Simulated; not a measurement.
{"formula": "Sr4Bi2O9", "space_group": "P2_1/c", "property": "point defect", "of": {"defect": "Sn on Bi's site", "site": ["Bi", "2b", 0.5, 0, 0]}, "method": {"name": "r²SCAN supercell at one k-point, searched from several starting structures in PBEsol, corrected for its size, and set against HSE06's band edges", "program": "VASP 6.6.1, with our DFT code for the band edges and the permittivity, and pydefect 0.10.1 for the correction", "known_error": "Twenty-four acceptors' levels were 0.26 eV from measured ones on average, and mostly too deep; formation energies were 0.5 eV off for Schottky and Frenkel pairs, nearly all in halides, and a like calculation of neutral oxygen vacancies was 0.8 eV off."}, "notes": ["Charges from +1 to −1 were calculated, in a supercell of 120 atoms whose images lie 10.4 Å apart. There, at one mean-value k-point, away from Γ, VASP relaxed twelve defect structures with PBEsol, and then, with r²SCAN, the best at each charge that the defect held. A relaxation stops, often at its first step in the second functional, once it is predicted to gain under 4 meV more in the first or 8 meV in the second, and that gain is counted. One that runs out of steps may have up to 50 meV left. The size correction (after Kumagai and Oba) uses a static permittivity of 16 to 25 by axis. Of three sites it is on the one that is lowest at a charge of −1, by 0.25 and 0.26 eV in PBEsol. Its other charges were started only there, and on another site its levels may differ.", "This Sn has no valence electron left to give once the defect's charge is −1, so at +1 the further holes are on the host's atoms. Only the nearest neighbours are listed, so longer bonds may be left out.", "The remaining notes are on the crystal's structure and ground state.", "The gap in r²SCAN is typically 20 to 30% too narrow, by our tests."], "caution": "Some of these results are doubtful; see the notes after them.", "values": {"host_band_gap_eV": 2.36, "stable_charges": [1, -1], "further_charges_may_be_stable": true, "transition_levels": [{"charges": "+1/-1", "above_valence_band_eV": 0.84, "below_conduction_band_eV": 1.52}], "formation_energy_with_fermi_level_at_valence_band_top_eV": {"+1": 0.86, "-1": 2.54}, "formation_energy_with_fermi_level_in_mid_gap_eV": 1.36, "growth_for_these_energies": {"chemical_potentials_from_elements_at_0_K_eV": {"Sn": -4.57, "Bi": -2.15}, "in_equilibrium_with": ["solid Sr₆Bi₂O₁₁ (structure by analogy)", "solid Sr₂Bi₂O₅ from the Materials Project", "solid Sr₂SnO₄ from the Materials Project"]}}, "structure": {"cell": {"a": 8.45, "b": 6.124, "c": 19.716, "beta": 114.96}, "sites": [["Sr", "4e", 0.0718, 0.0525, 0.8293], ["Sr", "4e", 0.1592, 0.001, 0.6673], ["Sr", "4e", 0.2499, 0.5528, 0.0097], ["Sr", "4e", 0.4177, 0.0477, 0.1667], ["Bi", "2a", 0, 0, 0], ["Bi", "2b", 0.5, 0, 0], ["Bi", "4e", 0.3303, 0.5069, 0.8376], ["O", "4e", 0.0912, 0.2107, 0.5548], ["O", "4e", 0.143, 0.6637, 0.5986], ["O", "4e", 0.1518, 0.0513, 0.3792], ["O", "4e", 0.194, 0.1896, 0.2462], ["O", "4e", 0.2166, 0.7133, 0.2788], ["O", "4e", 0.2256, 0.5388, 0.4666], ["O", "4e", 0.4623, 0.0336, 0.6907], ["O", "4e", 0.4697, 0.2046, 0.9065], ["O", "4e", 0.4967, 0.7176, 0.9353]], "relaxed_in": "r²SCAN", "starting_structure": "a guess, made by putting other elements into another crystal's structure, and relaxing or resizing it with learned potentials"}, "ground_state": {"method": "r²SCAN", "program": "our DFT code", "energy_above_hull_meV_per_atom": 0, "magnetic_order": "none"}, "notes_on_the_results": {"notes": ["Aligned by the mean electrostatic potential, HSE06's valence-band top lies 0.78 eV below r²SCAN's, and its conduction-band bottom 0.15 eV above r²SCAN's, whose gap is 1.43 eV with the supercell's settings. These values leave out spin–orbit coupling, which widens the ground state's gap by 0.03 eV. Unless it is said below, a deep level stays put while those edges move, so its depth changes by that edge's shift.", "The level (+1/−1) is where those two charges cross, but the charge 0 may be stable between them, since not every starting structure settled in the search for a distortion that traps its hole. The charge of +1 may not be stable at all, since the state at a charge of 0 may lie lower.", "At a charge of −1, it has 6 O at 2.10 to 2.13 Å, where Bi had 6 O at 2.14 Å. At a charge of +1, it has 6 O at 1.99 to 2.35 Å, where Bi had 6 O at 2.14 Å, and lies 0.4 Å off the site, and one O atom has moved 1.2 Å off its site, and two O have formed a bond of 1.51 Å.", "By these energies the crystal can't form from O₂ at 1000 K and 1 bar (−1.10 eV for O), so the growth that needs the least of that gas is taken, whether or not it is the best.", "Not every starting structure settled in the search for a distortion that traps a hole at a charge of −1, so a lower state at a charge of 0 may have been missed.", "These further numbers aren't settled. At a charge of 0 the search for a trapped hole found one that is bound by 0.80 eV, but its level reached the gap's other edge, where this method can't follow it. The distortion that traps the hole costs 0.86 eV, so that its light would peak at 0.70 eV. With a calculated band mass of 4.6 free-electron masses, a hydrogen-like model would bind the hole at a charge of 0 by roughly 0.17 eV, though it doesn't hold for so tight an orbit."]}, "run_times": {"this_property": ["Our DFT code, r²SCAN single point (60 atoms, 12 k-points): 12 s on 16 vCPUs (Intel Xeon).", "Our DFT code, HSE06 single point with band energies (60 atoms, 8 k-points, bands at 3 k-points): 4.8 min on 32 vCPUs (Intel Xeon).", "Our DFT code, r²SCAN single point with band energies (60 atoms, 30 k-points, bands at 4 k-points): 33 s on 16 vCPUs (Intel Xeon).", "Our DFT code, r²SCAN DFPT Γ-point phonons, permittivity and Born charges with their ground state (60 atoms, 24 k-points, further k-points of its own for the field's response): 22 min on 16 vCPUs (Intel Xeon).", "pydefect, finite-size charge corrections, 18 runs: 2 to 3 s each on 4 vCPUs, summing to 44 s.", "Its runs, timed or not, include those on the perfect crystal, and any on an element, but not those behind its hull of competing phases."]}}